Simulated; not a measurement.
{"formula": "Li2CdMnF6", "space_group": "R3", "property": "relaxed structure and formation energy", "method": {"name": "r²SCAN+U (U = 1.7 eV on Mn)", "program": "dft", "known_error": "On oxides and halides with a U in our tests, it missed measured formation enthalpies by 0.03 eV per atom and volumes by 1% on average. Its competing phases and elements may have used any of our builds. Put on one zero, their energies agreed within 0.13 meV per atom in nine of ten, but about one magnetic run in fifty ended in another state."}, "notes": ["A learned potential took the relaxation's first steps, and DFT finished it. No distortion of lower symmetry was looked for, except any that an order of spins or orbitals brings, so the crystal may be unstable against one.", "The hull is built from a list of measured and predicted phases of these elements, in the same method. Most of those were relaxed by a learned potential and then loosely by DFT, which in a few left the potential's cell as it was.", "The energies of the metals with a U, and of O₂, F₂ and Cl₂, each have a shift that is fitted to measured formation enthalpies.", "In our tests on fluorides of Cr and Co, the method favoured the metal's higher valence by about 0.2 eV per metal atom, which bears on the energy above the hull.", "A label such as Li1 counts that element's sites, in the structure's order.", "The formation energy is relative to bcc Li, hcp Cd, Mn's fitted energy and F₂'s fitted energy.", "Our list of phases has no other structure of this formula, so none was compared.", "In our tests on five chlorides and bromides, the gap in r²SCAN with a U was up to 1.5 eV too narrow. We have tested no fluoride, whose gap may be several eV too narrow.", "r²SCAN+U can choose the wrong magnetic order, or give one to a crystal that really has none."], "caution": "Some of these results are doubtful; see the notes after them.", "structure": {"cell": {"a": 5.286, "c": 14.02}, "sites": [["Li", "3a", 0, 0, 0], ["Li", "3a", 0, 0, 0.497], ["Cd", "3a", 0, 0, 0.2147], ["Mn", "3a", 0, 0, 0.7098], ["F", "9b", 0.0108, 0.6402, 0.7667], ["F", "9b", 0.0165, 0.3948, 0.2696]], "relaxed_in": "r²SCAN+U (U = 1.7 eV on Mn)", "before_relaxation": {"source": "a calculated one from the Alexandria database", "space_group": "R3", "cell": {"a": 5.387, "c": 14.485}, "sites": [["Li", "3a", 0, 0, 0], ["Li", "3a", 0, 0, 0.4963], ["Cd", "3a", 0, 0, 0.2122], ["Mn", "3a", 0, 0, 0.7076], ["F", "9b", 0.0115, 0.648, 0.7687], ["F", "9b", 0.0184, 0.3887, 0.2722]]}}, "values": {"formation_energy_eV_per_atom": -2.877, "energy_above_hull_meV_per_atom": 34, "band_gap_eV": 2.97, "gap_is_direct": true, "least_direct_gap_eV": 2.97, "density_g_per_cm3": 4.33, "volume_Å3_per_atom": 11.31, "magnetic_order": "ferromagnetic", "kind_of_order_is_decided_in_this_method": false, "net_moment_μB_per_formula_unit": 5.0, "dimensions_of_bonding": 3, "is_polar": true, "nearest_neighbours_Å": {"Li–F": 1.93, "Mn–F": 2.09, "Cd–F": 2.18}, "neighbours": {"Li1": "6 F (3 at 1.93 and 3 at 2.16 Å) [LiF₆ octahedron, uneven bonds, angles 82 to 100°]", "Li2": "6 F (3 at 1.95 and 3 at 2.16 Å) [LiF₆ octahedron, uneven bonds, angles 78 to 101°]", "Cd": "6 F (3 at 2.18 and 3 at 2.30 Å) [CdF₆ octahedron, angles 76 to 108°]", "Mn": "6 F (3 at 2.09 and 3 at 2.17 Å) [MnF₆ octahedron, angles 78 to 106°]", "F1": "2 Li at 1.95 and 2.16 Å, 1 Mn at 2.09 Å and 1 Cd at 2.30 Å", "F2": "2 Li at 1.93 and 2.16 Å, 1 Mn at 2.17 Å and 1 Cd at 2.18 Å"}, "shortest_distances_of_other_pairs_Å": {"Li–Mn": 2.98, "Li–Cd": 3.01, "Cd–Mn": 3.8, "Li–Li": 3.82}, "lowest_mixture_of_other_formulas": [{"formula": "LiF", "space_group": "Fm-3m", "share_of_atoms": 0.4, "formation_energy_eV_per_atom": -3.182, "structure_is_from": "the Materials Project"}, {"formula": "CdF2", "space_group": "Fm-3m", "share_of_atoms": 0.3, "formation_energy_eV_per_atom": -2.509, "structure_is_from": "the Materials Project"}, {"formula": "MnF2", "space_group": "P4_2/mnm", "share_of_atoms": 0.3, "formation_energy_eV_per_atom": -2.953, "structure_is_from": "the Materials Project"}], "energy_above_that_mixture_meV_per_atom": 34}, "notes_on_the_results": {"notes": ["Another state ties with parallel spins, which are shown by convention.", "The lowest orders that were compared lie within 1 meV per magnetic atom of each other, so in this method the crystal would order only below about 10 K, if at all, unless other pairs of spins couple more strongly.", "Through its 6 F, Li1 shares a face with 1 Cd, edges with 3 Mn, and corners with 6 Li (Li–F–Li 137 to 142°) and 3 Cd. Through its 6 F, Li2 shares a face with 1 Mn, edges with 3 Cd, and corners with 6 Li (Li–F–Li 137 to 142°) and 3 Mn. Through its 6 F, Cd shares a face with 1 Li, edges with 3 Li, and corners with 3 Li and 6 Mn. Through its 6 F, Mn shares a face with 1 Li, edges with 3 Li, and corners with 3 Li and 6 Cd.", "The magnetic order is undecided, since the lowest states are too close to rank with confidence.", "The gap depends on the order: in r²SCAN+U and on the same k-points, another state, with opposed spins and no net moment, has a gap that is 0.18 eV wider.", "Occupations of the d shells' natural orbitals, out of 1 for each spin, with U = 1.7 eV on Mn: Mn, majority 1.00 × 3, 0.99 × 2 and minority 0.07 × 2, 0.03, 0.02 × 2.", "The band gap is direct, at Γ. Both edges of the gap belong to the majority spin. The valence bands are as high at a point near k = (0, 0, 0.29), to within 0.01 eV. Here k is in the reciprocal axes of the conventional cell."]}, "run_times": {"relaxation_and_ground_state": ["The learned potential PET-OMat, first guess at the structure, which DFT may not use (10 atoms): 7 s on 4 vCPUs (Intel Xeon).", "r²SCAN+U single point, 6 runs (spin-polarised): from 9 s (10 atoms, 4×4×4 k-mesh, light settings) to 24 s (10 atoms, 7×7×7 k-mesh) on 4 vCPUs (Intel Xeon), summing to 89 s.", "r²SCAN+U single point, 2 runs (spin-polarised): 12 s (10 atoms, 392 k-points) and 16 s (20 atoms, 196 k-points) on 16 vCPUs (Intel Xeon).", "r²SCAN+U relaxation (10 atoms, 98 k-points, spin-polarised, 7 steps): 11 s on 16 vCPUs (Intel Xeon).", "r²SCAN+U single point with band energies, 2 runs (10 atoms, 392 k-points, spin-polarised): 11 s (bands at 25 k-points) and 15 s (bands at 92 k-points) on 16 vCPUs (Intel Xeon).", "Together these used 24 vCPU-minutes."]}}